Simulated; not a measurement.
{"formula": "Zr5AgPb3", "space_group": "P6_3/mcm", "property": "optical response and colour of a metal", "method": {"name": "r²SCAN", "program": "dft", "known_error": "In our tests on 21 metals, its reflectance near 633 nm missed the measured one by 4 percentage points in the median, but by 19 to 28 in copper, TiN and AuAl₂, and in an earlier test by 38 in VN."}, "notes": ["The spectrum is that of independent particles, without local fields or spin–orbit coupling. The free electrons' damping isn't calculated, but taken as 0.1 eV. The transitions between bands are smeared by 0.1 eV, and their lifetimes, which would smooth peaks and dips, are left out.", "A reflectance is a flat surface's at normal incidence, and the colour is that of its mirror reflection in daylight. They and ε are means over polarisations. The film is free-standing and has that mean ε, and the sunlight is AM1.5G. The sphere is far smaller than the wavelength, and a value for a range is a mean over photon energy.", "The lowest plasmon is taken as the first energy at which ε₁ rises through zero with an ε₂ under 2, or under 5 if that zero is sharp. The strongest peak of energy loss can lie far higher. Over 8 eV ε₁ often grazes zero, so the plasmon can be many eV wide, and another zero could have counted. Its energy hasn't been tested against measurement."], "structure": {"cell": {"a": 8.839, "c": 5.971}, "sites": [["Zr", "4d", "1/3", "2/3", 0], ["Zr", "6g", 0.2796, 0, 0.25], ["Ag", "2b", 0, 0, 0], ["Pb", "6g", 0.622, 0, 0.25]], "relaxed_in": "r²SCAN", "starting_structure": "a calculated one from the Materials Project"}, "values": {"unscreened_plasma_energy_of_free_electrons_eV": 2.6, "least_unscreened_plasma_energy_over_polarisations_eV": 1.73, "polarisation_of_plasmon_and_onset": "along c", "lowest_plasmon_eV": 15.34, "interband_onset_eV": null, "reflectance_percent": {"450 nm": 43, "550 nm": 48, "633 nm": 50, "650 nm": 50}, "permittivity_at_633_nm": {"ε1": 4.6, "ε2": 19}, "interband_ε2": {"0.5 eV": 43, "0.75 eV": 25, "1 eV": 26, "1.25 eV": 26, "1.5 eV": 22, "2 eV": 18, "3 eV": 14, "5 eV": 13}, "colour_CIELAB": {"L*": 75, "a*": 0, "b*": 5, "C*": 5}, "sunlight_absorbed_by_an_opaque_piece_percent": 48, "daylight_through_a_10_nm_film_percent": 26, "width_of_hyperbolic_range_eV": 0.0, "absorption_of_a_small_sphere_in_water_um2_per_um3": {"400 to 700 nm": 14, "700 to 1350 nm": 5.3}, "mean_interband_ε2_from_800_to_2500_nm": 27}, "ground_state": {"method": "r²SCAN", "program": "dft", "energy_above_hull_meV_per_atom": 0, "magnetic_order": "none"}, "notes_on_the_results": {"notes": ["The free electrons' plasma energy is 2.60 eV (1.7 across c and 3.8 along c). The plasmon is given for light polarised along c, where the crystal conducts best. That polarisation's ε₁ first rises through zero at 1.06 eV, but with an ε₂ of 24 that is too damped to count as a plasmon. The lowest zero that is sharp, or has little loss, is the plasmon at 15.34 eV.", "Up to 8 eV, the mean ε₂ of the transitions between bands has a local peak of 15 at 4.3 eV. For light polarised along c, the ε₂ of the transitions between bands is already over 1 at 0.3 eV, the lowest energy that is looked at, so no onset is given. A clear window, in which it stays under 1 just above the plasmon, is looked for only where the plasmon lies under 5 eV.", "At 633 nm, by axis, ε is 7.9 + 20i across c and −2.1 + 17i along c. Depending on the polarisation, it reflects 49% across c and 53% along c, a contrast of 5 points by the unrounded values.", "The absorption of a small sphere of it in water has no strong, clear peak between 0.5 and 5 eV, but rises to 42 μm² per μm³ by 5 eV. The sphere's plasmon needs ε₁ near −3.5 and a small ε₂.", "From 1.22 eV to 2.21 eV, ε₁ is negative for one polarisation and positive for another, and that is the widest of several such stretches. But to count as hyperbolic it has to be larger in size than ε₂ in both, and no such range is 0.05 eV wide. Within that stretch it comes nearest at 1.60 eV, where ε is 7.6 + 19i across c and −4.2 + 22i along c."]}, "run_times": {"this_property": ["r²SCAN single point with independent-particle optics (18 atoms, 200 k-points, 288 bands, k·p interpolation between the k-points): 3.6 min on 4 vCPUs (AMD EPYC)."]}}